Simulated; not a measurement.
{"formula": "SrP2", "space_group": "P2_1/c", "property": "point defect", "of": {"defect": "C on P's site", "site": ["P", "4e", 0.1609, 0.6932, 0.3326]}, "method": {"name": "r²SCAN supercell at one k-point, searched from several starting structures in PBEsol, corrected for its size, and set against HSE06's band edges", "program": "VASP 6.6.1, with our DFT code for the band edges and the permittivity, and pydefect 0.10.1 for the correction", "known_error": "Twenty-four acceptors' levels were 0.26 eV from measured ones on average, and mostly too deep; formation energies were 0.5 eV off for Schottky and Frenkel pairs, nearly all in halides, and a like calculation of neutral oxygen vacancies was 0.8 eV off."}, "notes": ["Charges from +1 to −1 were calculated, in a supercell of 54 atoms whose images lie 9.9 Å apart. There, at one mean-value k-point, away from Γ, VASP relaxed nine defect structures with PBEsol, and then, with r²SCAN, the best at each charge that the defect held. A relaxation stops, often at its first step in the second functional, once it is predicted to gain under 4 meV more in the first or 8 meV in the second, and that gain is counted. One that runs out of steps may have up to 50 meV left. The size correction (after Kumagai and Oba) uses a static permittivity of 13.2 to 17.2 by axis. Of three sites it is on the one that is lowest at a charge of −1, by 0.13 and 0.15 eV in PBEsol. Its other charges were started only there, and on another site its levels may differ."], "caution": "Some of these results are doubtful; see the notes after them.", "structure": {"cell": {"a": 6.152, "b": 11.947, "c": 7.499, "beta": 126.8}, "sites": [["Sr", "2a", 0, 0, 0], ["Sr", "4e", 0.2907, 0.1667, 0.6869], ["P", "4e", 0.1609, 0.6932, 0.3326], ["P", "4e", 0.2912, 0.6319, 0.9345], ["P", "4e", 0.4309, 0.6017, 0.2831]], "relaxed_in": "r²SCAN", "starting_structure": "a calculated one from the Materials Project"}, "values": {"host_band_gap_eV": 1.45, "stable_charges": [1, 0, -1], "transition_levels": [{"charges": "+1/0", "above_valence_band_eV": 0.18, "below_conduction_band_eV": 1.26}, {"charges": "0/-1", "above_valence_band_eV": 0.87, "below_conduction_band_eV": 0.58}], "formation_energy_with_fermi_level_at_valence_band_top_eV": {"+1": 2.1, "0": 2.28, "-1": 3.15}, "formation_energy_with_fermi_level_in_mid_gap_eV": 2.28, "growth_for_these_energies": {"favours_the_defect": "most", "chemical_potentials_from_elements_at_0_K_eV": {"C": 0.0, "P": -0.28}, "in_equilibrium_with": ["elemental C", "solid Sr₃P₄ from the Materials Project"]}, "unpaired_electrons": {"+1": 0, "0": 1, "-1": 0}, "capture_of_a_carrier": {"charge_before": -1, "captures": "hole", "zero_phonon_line_eV": 0.87, "relaxation_energy_eV": 0.44, "mean_phonon_energy_meV": 30, "huang_rhys_factor": 14.6, "classical_barrier_to_nonradiative_capture_eV": 0.11, "emission_peak_if_radiative_eV": 0.43, "emission_width_at_300_K_eV": 0.37}}, "ground_state": {"method": "r²SCAN", "program": "our DFT code", "energy_above_hull_meV_per_atom": 0, "magnetic_order": "none"}, "notes_on_the_results": {"notes": ["Aligned by the mean electrostatic potential, HSE06's valence-band top lies 0.29 eV below r²SCAN's, and its conduction-band bottom 0.11 eV above r²SCAN's, whose gap is 1.05 eV with the supercell's settings. Unless it is said below, a deep level stays put while those edges move, so its depth changes by that edge's shift.", "At a charge of −1, it has 2 P at 1.83 Å, where P had 2 P at 2.20 Å. At a charge of 0, with one unpaired electron and 42% of the atoms' spin on one C, it has 2 P at 1.76 to 1.78 Å, where P had 2 P at 2.20 Å, and lies 0.4 Å off the site. At a charge of +1, it has 2 P at 1.79 to 1.82 Å, where P had 2 P at 2.20 Å, and lies 0.3 Å off the site.", "At a charge of −1 the defect can capture a hole from the valence-band top, which frees 0.87 eV. The atoms then move, by 3.7 amu^½ Å in mass-weighted distance, and give 0.44 eV to phonons, so the emission peaks at 0.43 eV. Of that relaxation, 0.09 eV is the correction for the cell's size, mostly for the ions' polarisation beyond it. The motion and its forces are only those within the cell. By the forces that set off that motion, the phonons' mean energy is 30 meV, and so the Huang–Rhys factor is 15. That makes the band 0.27 eV wide at half its height in the cold, and 0.37 eV at 300 K. The two states' parabolas cross 0.11 eV up, which is the classical barrier to capture without light. Any error in HSE06's gap passes into these energies. Stiff modes rule the phonons' mean energy, so the Huang–Rhys factor is a lower bound. In our tests in GaN, this method's emission peaks were 0.15 to 0.9 eV too low.", "The level (+1/0) lies inside r²SCAN's own valence band, and would leave the gap if it moved with that edge to HSE06's. Only the nearest neighbours are listed, so longer bonds may be left out.", "The remaining notes are on the crystal's structure and ground state.", "At its size, the gap in r²SCAN is typically 20 to 40% too narrow, by our tests, and can be under half the real one."]}, "run_times": {"this_property": ["Our DFT code, r²SCAN single point (18 atoms, 20 k-points): 11 s on 4 vCPUs (AMD EPYC).", "Our DFT code, HSE06 single point with band energies (18 atoms, 40 k-points, bands at 5 k-points): 1.8 min on 32 vCPUs (AMD EPYC).", "Our DFT code, r²SCAN single point with band energies (18 atoms, 48 k-points, bands at 4 k-points): 16 s on 4 vCPUs (AMD EPYC).", "Our DFT code, r²SCAN DFPT Γ-point phonons, permittivity and Born charges with their ground state (18 atoms, 60 k-points, further k-points of its own for the field's response): 1.9 min on 16 vCPUs (AMD EPYC).", "pydefect, finite-size charge corrections, 25 runs: 2 to 4 s each on 4 vCPUs, summing to 68 s.", "Its runs, timed or not, include those on the perfect crystal, and any on an element, but not those behind its hull of competing phases."]}}